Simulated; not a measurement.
{"formula": "Nb6VW", "space_group": "Amm2", "property": "plasma frequency and Fermi velocity", "method": {"name": "r²SCAN", "program": "The DFT code and BoltzTraP2 26.3.1", "known_error": "In our tests on 28 metals, its plasma frequencies missed the measured ones by 13% in the median and were mostly too high, most of all in the magnets Fe and FeSn, at 1.7 and 2.6 times the measured."}, "notes": ["BoltzTraP2 interpolated the bands from 11760 irreducible k-points. The sums over the Fermi surface are at 300 K, without spin–orbit coupling, averaged over magnetic domains. The plasma frequency is Drude's, unscreened. All electrons are taken to have one mean free path λ, which isn't calculated. Correlations that make electrons heavier are left out.", "These are the figures of the magnetic order that is given, and can change much with that order.", "The remaining notes are on the crystal's structure and ground state.", "r²SCAN can give a metal moments that are too large, or that the real one lacks, and can choose the wrong order."], "values": {"plasma_frequency_eV": 4.36, "rms_fermi_velocity_1e5_m_per_s": 3.6, "resistivity_times_mean_free_path_1e-16_ohm_m2": 10.4, "lowest_plasma_frequency_eV": 3.92, "highest_plasma_frequency_eV": 4.63, "resistivity_times_mean_free_path_along_best_axis_1e-16_ohm_m2": 9.6, "resistivity_times_mean_free_path_along_worst_axis_1e-16_ohm_m2": 12.0}, "structure": {"cell": {"a": 4.578, "b": 6.512, "c": 9.278}, "sites": [["Nb", "2a", 0, 0, 0], ["Nb", "2b", 0.5, 0, 0.2535], ["Nb", "4d", 0, 0.2461, 0.7508], ["Nb", "4e", 0.5, 0.2483, 0.5006], ["V", "2a", 0, 0, 0.5014], ["W", "2b", 0.5, 0, 0.7479]], "relaxed_in": "r²SCAN", "starting_structure": "a calculated one from the Alexandria database"}, "ground_state": {"method": "r²SCAN", "program": "dft", "energy_above_hull_meV_per_atom": 38, "magnetic_order": "antiferromagnetic"}, "notes_on_the_results": {"notes": ["The plasma frequency is 4.63 eV along c, 4.50 along b and 3.92 along a, with a root mean square of 4.36. On their own k-mesh, these sums have 0.97 states per eV and atom at the Fermi level.", "The resistivity times λ is 9.60 × 10⁻¹⁶ Ω m² along c, 10.1 along b and 12.0 along a, with a harmonic mean of 10.4."]}, "run_times": {"this_property": ["r²SCAN single point with band energies, 50 runs (16 atoms, 336 k-points, spin-polarised): from 59 s (bands at 78 k-points) to 4.5 min (bands at 320 k-points) on 16 vCPUs (AMD EPYC), summing to 2.2 h.", "BoltzTraP2, band interpolation and Boltzmann transport, 4 runs (16 atoms, 32 bands): from 4 s (78 irreducible k-points) to 17 s (1,516 irreducible k-points) on 4 vCPUs (Intel Xeon), summing to 34 s.", "BoltzTraP2, band interpolation and Boltzmann transport, 2 runs (16 atoms, 32 bands): 56 s (4,054 irreducible k-points) and 7.5 min (11,760 irreducible k-points) on 32 vCPUs (Intel Xeon).", "Together these used 40 vCPU-hours."]}}